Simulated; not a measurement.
{"formula": "NaBaCuO2", "space_group": "P2/c", "property": "refractive index and optical absorption", "method": {"name": "r²SCAN by independent particles, moved to HSE06's gap, without excitons, local fields, phonons or spin–orbit coupling", "program": "dft", "known_error": "In our tests on 54 crystals with direct gaps over 1.2 eV, it missed the refractive index measured below the gap by 3% on average, while Abbe numbers were about a quarter too high, and absorption near the edge was often only half the measured."}, "notes": ["The onsets share the error of HSE06's gap. In our tests on 80 compounds of Cu or Ag, HSE06 missed the measured gap by 0.35 eV on average, and was usually too narrow.", "The remaining notes are on the crystal's structure and ground state.", "r²SCAN binds monovalent Cu in oxides too weakly against divalent Cu and the metal, by about 0.1 eV for each Cu atom in our test against measurement. So it makes Cu₂O unstable against CuO and Cu, though the real one is stable.", "r²SCAN puts Cu's and Ag's filled d levels too high, so such a compound's gap is typically 0.8 to 1.5 eV too narrow, and can close."], "values": {"refractive_index_at_long_wavelengths": 1.96, "electronic_permittivity": 3.83, "refractive_index_at_589_nm": 2.02, "refractive_index_at_589_nm_by_polarisation": {"along b": 1.99, "at 27° from a": 2.01, "at 40° from c": 2.05}, "birefringence_at_long_wavelengths": 0.043, "birefringence_at_589_nm": 0.053, "abbe_number": 21, "onset_of_direct_absorption_at_1_per_μm_eV": 4.05, "onset_above_band_gap_eV": 0.33, "onset_of_direct_absorption_at_10_per_μm_eV": 4.58, "direct_absorption_at_589_nm_per_μm": 0, "efficiency_of_an_ideal_solar_cell_0.5_μm_thick_by_direct_absorption_percent": 0.0}, "structure": {"cell": {"a": 5.955, "b": 4.301, "c": 6.703, "beta": 102.22}, "sites": [["Na", "2e", 0, 0.479, 0.25], ["Ba", "2f", 0.5, 0.7662, 0.25], ["Cu", "2a", 0, 0, 0], ["O", "4g", 0.2466, 0.258, 0.0433]], "relaxed_in": "r²SCAN", "starting_structure": "a calculated one from the Alexandria database"}, "ground_state": {"method": "r²SCAN", "program": "dft", "energy_above_hull_meV_per_atom": 35, "magnetic_order": "none"}, "notes_on_the_results": {"notes": ["Every transition is moved up by 1.21 eV, which makes the least direct gap 3.84 eV, as in HSE06. The band gap in HSE06 is 3.72 eV, and without phonons nothing is absorbed between the two.", "The transition across r²SCAN's least direct gap, at Γ, is weak: its Kane energy 2|p|²/m is 0.02 eV, as a mean over polarisations. The first transition at that point whose mean Kane energy is 1 eV or more lies 0.40 eV higher.", "Some polarisation reaches 1 per μm at 4.01 eV, and at 4.37 eV all of them do, a spread of 0.36 eV. The first polarisation lies along b and the last at 39° from a, 90° apart.", "Up to 11 eV, the mean ε₂, smoothed by 0.1 eV, has peaks of 4.6 at 5.6 eV and 4.3 at 7.9 eV."]}, "run_times": {"this_property": ["HSE06 single point with band energies (10 atoms, 54 k-points, bands at 7 k-points): 13 s on 16 vCPUs (Intel Xeon).", "r²SCAN single point with independent-particle optics (10 atoms, 120 k-points, 60-point k-mesh for the optics, 95 bands, k·p interpolation between the k-points): 64 s on 4 vCPUs (Intel Xeon).", "r²SCAN single point with independent-particle optics (10 atoms, 120 k-points, 1 k-point for the optics, 28 empty bands): 24 s on 4 vCPUs (Intel Xeon).", "Together these used 9.3 vCPU-minutes."]}}